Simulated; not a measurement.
{"formula": "BaSbO3", "space_group": "R-3", "property": "effective masses", "method": {"name": "r²SCAN without spin–orbit coupling or phonons, as the bare bands' conductivity masses, averaged over each edge's carriers at 300 K", "program": "The DFT code and BoltzTraP2 26.3.1", "known_error": "In our tests against HSE06 with spin–orbit coupling, r²SCAN's mean masses were 8% off for the electrons of 12 semiconductors and 13% off for the holes of nine, which were mostly too light."}, "notes": ["A carrier's mass is the harmonic mean over directions.", "The distance to the next band is the least at one k-point, among the states within 0.1 eV of the edge.", "Spin–orbit coupling on its heavy atoms can change the masses markedly.", "Coordinates of k are in the reciprocal axes of the conventional cell."], "caution": "Some of these results are doubtful; see the notes after them.", "values": {"electron_mass_mₑ": 0.3, "electron_masses_by_direction_mₑ": {"in the ab plane": 0.29, "along c": 0.32}, "electron_density_of_states_mass_mₑ": 0.63, "effective_density_of_conduction_states_at_300_K_per_cm3": 1.3e+19, "conduction_bottom_at": "zone-boundary point k = (0.5, 0, 0.5)", "distance_to_the_next_conduction_band_eV": 2.94, "hole_mass_mₑ": 0.66, "hole_masses_by_direction_mₑ": {"in the ab plane": 0.65, "along c": 0.66}, "hole_density_of_states_mass_mₑ": 5.7, "effective_density_of_valence_states_at_300_K_per_cm3": 3.4e+20, "valence_top_at": "near k = (0.24, 0.5, 0.51)", "distance_to_the_next_valence_band_eV": 2.14}, "structure": {"cell": {"a": 6.007, "c": 14.652}, "sites": [["Ba", "6c", 0, 0, 0.2502], ["Sb", "3a", 0, 0, 0], ["Sb", "3b", 0, 0, 0.5], ["O", "18f", 0.0192, 0.4816, 0.2457]], "relaxed_in": "r²SCAN", "starting_structure": "a calculated one from the Open Quantum Materials Database"}, "ground_state": {"method": "r²SCAN", "program": "dft", "energy_above_hull_meV_per_atom": 69, "magnetic_order": "none"}, "notes_on_the_results": {"notes": ["The valence band comes within 0.02 eV of its top at a point near k = (0.14, 0.5, 0.71) too.", "HSE06 puts the valence top at zone-boundary point k = (0, 0.5, 1), so the holes' masses may differ from these.", "The remaining notes are on the crystal's structure and ground state.", "At its size, the gap in r²SCAN is typically 20 to 40% too narrow, by our tests, and can be under half the real one."]}, "run_times": {"this_property": ["r²SCAN single point with band energies, 3 runs (10 atoms, 4×4×4 k-mesh): from 8 s (bands at 1 k-point) to 19 s (bands at 102 k-points) on 4 vCPUs (AMD EPYC), summing to 43 s.", "r²SCAN single point with band energies, 4 runs (10 atoms, 4×4×4 k-mesh): from 9 s (bands at 260 k-points) to 18 s (bands at 320 k-points) on 16 vCPUs (AMD EPYC), summing to 47 s.", "BoltzTraP2, band interpolation and Boltzmann transport (10 atoms, 2 bands, 649 irreducible k-points): 31 s on 4 vCPUs (AMD EPYC).", "Together these used 17 vCPU-minutes."]}}